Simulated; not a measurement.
{"material": "Pnma Co₂Si(100) on Fm-3m Cs₂SnCl₆(100)", "family": "metals on semiconductors and insulators", "design": {"substrate": "Cs2SnCl6", "film": "Co2Si", "fit": 1}, "method": "One abrupt interface between two stoichiometric slabs in vacuum, at 0 K, with the film strained to the substrate. Indices are on the axes of each space group's standard setting. Each crystal was relaxed beforehand in r²SCAN+rVV10 in VASP. The learned potential PET-MAD ranked its faces and endings, and with D3 chose the arrangement, and but for magnetic metals and some other magnets set the film's thinning and inner displacements and each slab's far face, which DFT holds as they are. r²SCAN+rVV10 in our DFT code (PAW, 480 eV, dipole correction) relaxed up to 6 Å on each side of the interface, and the same atoms of each slab alone, for up to three pairs of endings. The values are those of the pair with the highest work of separation less the cost of its two cuts, which is the potential's less what the bare slabs gain in DFT. Band edges are those of the unstrained bulk crystals in HSE06, plus any spin–orbit shift from r²SCAN in VASP, lined up by the atoms' potentials in each slab's middle, and followed to the interface along any field there.", "check_against_measurements": {"summary": "The barriers were compared with published measurements on 249 pairs, whatever face was measured and with a pair's two barriers related by its measured gap, and were 0.45 eV off for electrons and 0.53 for holes (root mean square), with the largest misses on wide gaps. Their differences between two substrates under one metal beat predicting none, though for electrons only narrowly without the gaps of over 5 eV, but those between two metals on one substrate didn't: they were 0.44 eV off against 0.38, though 70% of those measured at 0.2 eV or more had the right sign. The works were compared with those of 62 pairs, mostly from liquid drops on ceramics or glass and then raised by 28% (the median by which the solid metals' calculated surface energies exceed their liquids' measured surface tensions), and were 0.76 J/m² too high on average, most of all on nitrides, SiC and diamond, and their differences were worse than predicting none (1.04 against 0.54 J/m²). The dipole is unchecked. Where two metals' barriers were calculated to differ by 0.65 eV or more, the measured difference was typically a third of that, so a ranking of metals is the calculation's, and may not hold in real contacts. The 25 electron barriers that were calculated at 0.6 eV or less, with 1.5 eV or more for holes, were 0.5 eV too low on average. About a fifth of the library was added after this comparison: most of its magnets, ordered alloys and semimetals, every crystal of over 24 atoms, and those with Pr, Nd or a noble gas. Eleven electron barriers with those metals, seven of them Cr's, were then 0.77 eV off, or 0.43 without Cr on BN, which was 2.2 eV too low. Three more were stopped unfinished.", "properties": {"electron barrier": {"bar": "missed, with an error in a change of substrate of 0.63 eV, against a bar of 0.40 and 1.31 for predicting no change", "least_change_taken_as_resolved": "0.65 eV"}, "hole barrier": {"bar": "missed, with an error in a change of substrate of 0.80 eV, against a bar of 0.40 and 1.71 for predicting no change", "least_change_taken_as_resolved": "0.8 eV"}}, "failed": {"a barrier's change between two metals on one substrate": "an error of 0.44 eV, against a bar of 0.40 and 0.38 for predicting no change", "work of separation": "an error in a change of 1.04 J/m², against a bar of 0.45 and 0.54 for predicting no change"}}, "known_limit": "Against measurements of liquid metals on crystals with a gap, this method's works of separation did worse than predicting no change. They are those of ideal, clean faces, and can be many times the measured ones, above all on diamond, SiC and nitrides. Our DFT code often warns that a k-mesh, which is shifted off Γ, lacks the crystal's symmetry. For 107 bulk crystals with that warning, the HSE06 gaps were within 0.1 eV of VASP's. Its effect on the slabs is untested.", "warnings": ["Co₂Si is taken to have no magnetic order, and so has no spin here, whether or not r²SCAN would give it a moment.", "Nothing tests how far the two crystals would react in time, or whether this interface could be grown. Other faces, endings or oxygen contents can give very different values."], "caution": "Some of these results are doubtful; see the notes after them.", "substrate": {"formula": "Cs2SnCl6", "space_group": "Fm-3m", "lattice_lengths_A": [10.288, 10.288, 10.288], "face": "(100)", "cells_in_the_ending": 1, "outer_planes_before_relaxing": "CsCl, SnCl₄ at 2.6 Å (the cut goes through a plane of Cs₂Cl₂, and leaves it partly filled, with CsCl)", "on_the_relaxed_bare_face": "each element's outermost atom lies at a depth of 0.0 Å for Cl, 0.2 Å for Cs and 2.5 Å for Sn", "hse06_gap_eV": 3.92, "r2scan_rvv10_gap_without_spin_orbit_coupling_eV": 3.06, "spin_orbit_coupling_included": true, "bare_ionisation_energy_eV": 6.62, "bare_electron_affinity_eV": 2.7}, "film": {"formula": "Co2Si", "space_group": "Pnma", "lattice_lengths_A": [4.798, 3.659, 6.982], "face": "(100)", "cells_in_the_ending": 1, "outer_planes_before_relaxing": "Co, CoSi at 0.7 Å, CoSi at 1.3 Å, Co at 2.0 Å", "on_the_relaxed_bare_face": "each element's outermost atom lies at a depth of 0.0 Å for Co and 0.6 Å for Si", "note": "The lattice lengths are the unstrained crystal's, and the bare levels the strained film's.", "bare_work_function_eV": 4.41}, "fit": "2 cells of Co₂Si(100) on 1 of Cs₂SnCl₆(100), with [010] along [011], in 52.9 Å² and 96 atoms; the film is strained by +4.2% and −0.6% in the plane and −0.9% along its normal", "values": {"electron_barrier_eV": 0.56, "hole_barrier_eV": 3.36, "work_of_separation_J_per_m2": 0.52, "shortest_distance_across_A": 2.38, "interface_dipole_eV": 1.16}, "standard_errors": {}, "definitions": {"electron_barrier_eV": "The substrate's conduction edge less the Fermi level.", "hole_barrier_eV": "The Fermi level less the substrate's valence edge.", "work_of_separation_J_per_m2": "The energy to part the interface into two relaxed slabs, with the film still strained.", "shortest_distance_across_A": "The shortest distance between an atom of the substrate and one of the film.", "interface_dipole_eV": "How far joining raises the film's levels against the substrate's, from where a common vacuum level puts them."}, "search": ["the learned potential PET-MAD, with D3's dispersion, relaxed 48 placings of 3 pairs of endings, and has a work of separation of 0.53 J/m² for this one", "Cs₂SnCl₆ ends, before relaxing and in one cell of its face, in CsCl, SnCl₄ at 2.6 Å (the cut goes through a plane of Cs₂Cl₂, and leaves it partly filled, with CsCl)", "Co₂Si ends, before relaxing and in one cell of its face, in Co, CoSi at 0.7 Å, CoSi at 1.3 Å, Co at 2.0 Å"], "other_endings": ["in the same DFT with Co₂Si ending in Co, Co at 0.4 Å, CoSi at 1.1 Å, CoSi at 1.7 Å, which ranks 0.23 J/m² behind: electron barrier 0.54 eV, hole barrier 3.38 eV, dipole +0.81 eV and work of separation 0.42 J/m², with a bare work function of 4.05 eV for Co₂Si and Co–Cl nearest across (its joined cell's furthest atom, of Si, moved 0.44 Å)", "in the same DFT with Co₂Si ending in CoSi, CoSi at 0.7 Å, Co at 1.4 Å, Co at 1.8 Å, which ranks 0.36 J/m² behind: electron barrier 0.91 eV, hole barrier 3.01 eV, dipole +1.19 eV and work of separation 0.30 J/m², with a bare work function of 4.80 eV for Co₂Si and Co–Cl nearest across (its joined cell's furthest atom, of Cs, moved 0.34 Å)"], "bonding": "shortest distance across 2.38 Å (Co–Cl, the film's atom first); contacts within 1.17 times their covalent radii and 0.7 Å of both atoms' shortest: Co–Cl 3.8 per nm² at 2.38 Å, Co–Cs 5.7 per nm² at 3.68–4.04 Å, Si–Cs 5.7 per nm² at 3.72–3.91 Å", "structure": {"cell_A": [[7.274, 0.0, 0.0], [0.0, 7.274, 0.0], [0.0, 0.0, 48.0]], "symbols": "Cs Cl Sn Cl Cl Cl Cl Cl Cs Cs Cl Sn Cl Cl Cl Cl Cl Cs Cs Cl Sn Cl Cl Cl Cl Cl Cs Cs Cl Sn Cl Cl Cl Cl Cl Cs Co Co Si Si Co Co Co Co Si Si Co Co Co Co Si Si Co Co Co Co Si Si Co Co Co Co Si Si Co Co Co Co Si Si Co Co Co Co Si Si Co Co Co Co Si Si Co Co Co Co Si Si Co Co Co Co Si Si Co Co", "substrate_atoms": 36, "positions_from_the_learned_potential_A": [[3.63, 7.27, 7.41], [3.63, 3.63, 7.21], [3.64, 3.63, 9.68], [1.91, 5.37, 9.7], [5.36, 1.9, 9.69], [1.91, 1.9, 9.7], [5.36, 5.36, 9.69], [3.64, 3.64, 12.13], [0.0, 3.64, 12.27], [3.64, 7.27, 12.33], [7.27, 7.27, 12.44], [0.0, 0.0, 14.89], [5.54, 1.73, 14.89], [1.73, 5.54, 14.89], [5.54, 5.54, 14.89], [1.73, 1.73, 14.89], [0.0, 0.0, 17.35], [3.64, -0.0, 17.47], [0.0, 3.64, 17.47], [3.64, 3.64, 17.59], [3.64, 3.64, 20.04], [1.9, 5.37, 20.04], [5.37, 1.9, 20.04], [1.9, 1.9, 20.04], [5.37, 5.37, 20.04], [3.63, 3.64, 22.52], [7.27, 3.64, 22.55], [3.63, 0.0, 22.59], [7.27, 0.01, 22.65], [7.27, 7.27, 25.06], [5.54, 1.7, 25.23], [1.73, 5.57, 25.22], [5.53, 5.58, 25.23], [1.73, 1.7, 25.24], [7.27, 7.25, 27.94], [7.27, 3.65, 27.45], [7.26, 3.53, 40.79], [7.26, 0.98, 40.16], [7.26, 5.88, 40.22], [5.44, 2.29, 39.92], [5.44, 4.6, 39.55], [5.44, 6.99, 39.09], [7.26, 3.03, 38.59], [7.26, 5.5, 37.94], [7.26, 0.6, 37.89], [5.44, 4.27, 37.32], [5.44, 1.88, 37.3], [5.44, 6.7, 36.67], [7.26, 3.45, 36.24], [7.26, 0.99, 35.64], [7.26, 5.86, 35.53], [5.44, 2.22, 35.02], [5.45, 4.62, 34.91], [5.43, 7.09, 34.3], [7.26, 3.05, 33.88], [7.26, 5.51, 33.24], [7.26, 0.61, 33.24], [5.44, 4.25, 32.66], [5.44, 1.86, 32.62], [5.4, 6.68, 31.91], [7.26, 3.4, 31.45], [7.26, 0.98, 31.06], [7.26, 5.76, 30.82], [5.45, 2.25, 30.35], [5.29, 4.62, 30.41], [5.67, 7.18, 29.65], [3.62, 3.53, 40.79], [3.62, 0.98, 40.16], [3.62, 5.88, 40.22], [1.81, 2.29, 39.92], [1.8, 4.6, 39.55], [1.8, 6.99, 39.09], [3.63, 3.03, 38.59], [3.62, 5.5, 37.94], [3.62, 0.6, 37.89], [1.81, 4.27, 37.32], [1.81, 1.88, 37.3], [1.81, 6.7, 36.67], [3.62, 3.45, 36.24], [3.62, 0.99, 35.64], [3.62, 5.86, 35.53], [1.81, 2.22, 35.02], [1.8, 4.62, 34.91], [1.82, 7.09, 34.3], [3.62, 3.05, 33.88], [3.62, 5.51, 33.27], [3.62, 0.61, 33.17], [1.81, 4.25, 32.66], [1.8, 1.86, 32.62], [1.85, 6.68, 31.91], [3.62, 3.31, 31.49], [3.62, 0.99, 30.94], [3.62, 6.14, 30.29], [1.8, 2.25, 30.35], [1.96, 4.62, 30.42], [1.58, 7.19, 29.65]], "relaxed_positions_A": [[3.63, 7.27, 7.41], [3.63, 3.63, 7.21], [3.64, 3.63, 9.68], [1.91, 5.37, 9.7], [5.36, 1.9, 9.69], [1.91, 1.9, 9.7], [5.36, 5.36, 9.69], [3.64, 3.64, 12.13], [0.0, 3.64, 12.27], [3.64, 7.27, 12.33], [7.27, 7.27, 12.44], [0.0, 0.0, 14.89], [5.54, 1.73, 14.89], [1.73, 5.54, 14.89], [5.54, 5.54, 14.89], [1.73, 1.73, 14.89], [0.0, 0.0, 17.35], [3.64, 0.0, 17.47], [0.0, 3.64, 17.47], [3.64, 3.64, 17.59], [3.64, 3.64, 20.04], [1.9, 5.37, 20.04], [5.37, 1.9, 20.04], [1.9, 1.9, 20.04], [5.37, 5.37, 20.04], [3.64, 3.64, 22.5], [7.27, 3.66, 22.61], [3.63, 0.01, 22.64], [7.27, 0.03, 22.7], [7.27, 7.32, 25.13], [5.52, 1.75, 25.21], [1.74, 5.6, 25.21], [5.52, 5.6, 25.21], [1.74, 1.75, 25.21], [7.26, 7.3, 27.85], [7.27, 3.69, 27.42], [7.26, 3.5, 40.78], [7.26, 0.96, 40.16], [7.26, 5.85, 40.21], [5.44, 2.26, 39.91], [5.44, 4.58, 39.54], [5.44, 6.97, 39.08], [7.26, 3.0, 38.58], [7.26, 5.47, 37.93], [7.26, 0.58, 37.88], [5.44, 4.24, 37.32], [5.44, 1.86, 37.3], [5.44, 6.67, 36.66], [7.26, 3.43, 36.23], [7.26, 0.96, 35.63], [7.26, 5.84, 35.52], [5.44, 2.2, 35.01], [5.45, 4.58, 34.89], [5.43, 7.08, 34.3], [7.26, 3.03, 33.85], [7.26, 5.52, 33.23], [7.26, 0.6, 33.24], [5.44, 4.26, 32.63], [5.45, 1.85, 32.6], [5.42, 6.67, 31.91], [7.26, 3.36, 31.44], [7.26, 0.95, 31.07], [7.26, 5.72, 30.76], [5.45, 2.23, 30.32], [5.3, 4.61, 30.39], [5.69, 7.2, 29.64], [3.62, 3.5, 40.78], [3.62, 0.96, 40.16], [3.62, 5.85, 40.21], [1.81, 2.26, 39.91], [1.8, 4.58, 39.54], [1.81, 6.97, 39.08], [3.63, 3.0, 38.58], [3.62, 5.47, 37.93], [3.63, 0.58, 37.88], [1.81, 4.24, 37.32], [1.81, 1.86, 37.3], [1.81, 6.67, 36.66], [3.62, 3.43, 36.23], [3.62, 0.96, 35.63], [3.62, 5.84, 35.52], [1.81, 2.2, 35.01], [1.8, 4.58, 34.89], [1.82, 7.08, 34.3], [3.62, 3.02, 33.85], [3.62, 5.51, 33.25], [3.62, 0.59, 33.17], [1.81, 4.26, 32.63], [1.8, 1.85, 32.6], [1.83, 6.67, 31.91], [3.62, 3.26, 31.48], [3.62, 0.96, 30.95], [3.62, 6.09, 30.4], [1.8, 2.23, 30.32], [1.95, 4.61, 30.39], [1.56, 7.2, 29.64]], "largest_force_eV_per_A": 0.062}, "notes_on_the_results": {"warnings": ["Cs₂SnCl₆'s bare levels, and so the dipole, are those of its partly filled plane, and may be far from a real surface's. So may the line-up, where the crystals hardly bond.", "Co₂Si relaxed to a volume 6% under that of the measured structure from which it started."]}, "run_times": ["structure search with the learned potential PET-MAD and D3 (96 atoms): 251 s on 16 vCPUs (AMD EPYC).", "r²SCAN+rVV10 potentials and edges of a bulk crystal in our DFT code (9 atoms): 6 s on 16 vCPUs (AMD EPYC).", "HSE06 band edges of a bulk crystal in our DFT code (9 atoms): 10 s on 16 vCPUs (AMD EPYC).", "r²SCAN+rVV10 relaxation of a slab in our DFT code, 7 runs (36 to 96 atoms): 22 to 197 s each on 16 vCPUs (AMD EPYC, Intel Xeon).", "r²SCAN+rVV10 single point of a slab in our DFT code, 7 runs (36 to 96 atoms): 37 to 747 s each on 16 vCPUs (AMD EPYC, Intel Xeon)."]}